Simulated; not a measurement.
{"formula": "TaV2Mo6", "space_group": "P-1", "property": "Bader charges", "method": {"name": "r²SCAN, with Bader's analysis of the density", "program": "our DFT code", "known_error": "In our tests on over 100 crystals, our DFT code's and VASP's mean charges of an element differed by 0.01 e in the median, and by about 0.3 e at most, in perchlorates, where our DFT code's match a calculation with all the electrons."}, "notes": ["Sites are numbered by element in the order of the structure's list, and are given only where an element's atoms differ by 0.05 e or more.", "A Bader charge is not an oxidation state: in a salt it's usually smaller, and in an alloy it also counts how the atoms share the space.", "Our own script averages the atoms' charges, and gives any maximum of the density on a bond between two like atoms of a non-metal or metalloid to those atoms.", "Electrons between the atoms, as in an electride, count as an atom's unless the density has a maximum there.", "The values leave out spin–orbit coupling."], "values": {"mean_charges_e": {"Ta": 0.25, "V": 0.56, "Mo": -0.23}, "charges_of_unlike_sites_e": {"Mo1": -0.27, "Mo2": -0.21, "Mo3": -0.21}, "mean_basin_volumes_Å3": {"Ta": 16.0, "V": 11.7, "Mo": 16.4}}, "structure": {"cell": {"a": 2.74, "b": 6.762, "c": 7.66, "alpha": 100.87, "beta": 90.46, "gamma": 97.68}, "sites": [["Ta", "1a", 0, 0, 0], ["V", "2i", 0.3362, -0.0001, 0.6604], ["Mo", "2i", 0.1098, 0.3277, 0.5541], ["Mo", "2i", 0.2244, 0.6672, 0.1148], ["Mo", "2i", 0.4461, 0.3341, 0.2264]], "relaxed_in": "r²SCAN", "starting_structure": "a calculated one from the Alexandria database"}, "ground_state": {"method": "r²SCAN", "program": "our DFT code", "energy_above_hull_meV_per_atom": 67, "magnetic_order": "none"}, "run_times": {"this_property": ["Our DFT code, r²SCAN single point with Bader charges (9 atoms, 720 k-points): 33 s on 16 vCPUs (AMD EPYC)."]}}